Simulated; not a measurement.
{"formula": "FeBO3", "space_group": "R-3c", "property": "the gap and the moments in a hybrid functional", "method": {"name": "a hybrid functional, starting from the crystal as relaxed in r²SCAN+U (U = 2.5 eV on Fe)", "program": "dft", "settings": {"hybrid": "B3LYP"}, "run_in": "B3LYP", "as_run": ["The DFT code calculated the crystal as relaxed in r²SCAN+U, with no atom moved and in its magnetic order, in B3LYP, which has 20% exact exchange at every range, with parameters fitted to molecules."], "in_general": "Bands and any moments are made self-consistent in the hybrid from the ground state's magnetic order, with atoms held and without spin–orbit coupling. The less a crystal screens, the more exact exchange it needs. In our tests against 125 nonmagnetic solids' measured gaps, HSE06 was mostly nearer where PBE0 gave under 5 eV, which averaged 0.5 too wide. PBE0 was nearer above. Beyond 6.5 eV both fell short. The DFT code gives the levels and the moments, and our own scripts find the band edges among them."}, "notes": ["The DFT code calculated the crystal as relaxed in r²SCAN+U, with no atom moved and in its magnetic order, in B3LYP, which has 20% exact exchange at every range, with parameters fitted to molecules."], "structure": {"cell": {"a": 4.633, "c": 14.535}, "sites": [["Fe", "6b", 0, 0, 0], ["B", "6a", 0, 0, 0.25], ["O", "18e", 0.2972, 0, 0.25]], "relaxed_in": "r²SCAN+U (U = 2.5 eV on Fe)", "starting_structure": "a measured one from the Crystallography Open Database"}, "values": {"band_gap_by_B3LYP_in_eV": 3.57}, "notes_on_the_results": {"notes": ["Band gap (B3LYP): 3.57 eV, direct, at the zone-boundary point k = (0.5, 0, 0.5). r²SCAN+U's own gap is 2.63 eV, and direct. Here k is in the reciprocal axes of the conventional cell.", "Moments in B3LYP: Fe 4.03 (4.05 before) μB, with a net moment of 0.00 μB per formula unit."]}, "run_times": {"this_calculation": ["B3LYP single point with band energies (10 atoms, 108 k-points, bands at 4 k-points, spin-polarised): 25 s on 16 vCPUs (Intel Xeon)."]}}